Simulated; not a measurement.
{"reaction": "[WO₄]²⁻ + C₄H₆O₅ ⇌ [WO₂(C₄H₃O₅)(OH)]²⁻ + H₂O", "what": "Exchange of hydroxide, oxide or water for C₄H₆O₅, to give W(VI) with 1 × L-malate, at a net charge of −2", "ligand": {"name": "L-malate", "as_a_neutral_molecule": "C₄H₆O₅", "SMILES_without_its_movable_protons,_and_with_its_donors_numbered": "[O-:1][C@@H](CC([O-:4])=[O:5])C([O-:2])=[O:3]"}, "about": "An equilibrium in water at 25 °C and infinite dilution, of the sort that decides what wet etches, cleans and polishes dissolve and keep in solution. A complex here has one central atom, and is given in its lowest form found, with whatever number of bound waters that has. Ions and ligands are crossed to fill series, so many of these species would really precipitate, polymerise or react further, or form too slowly to be seen, and none of that is considered.", "series": ["Exchange of hydroxide, oxide or water for C₄H₆O₅, to give M(VI) with 1 × L-malate, at a net charge of −2", "Exchange of hydroxide, oxide or water for L, with a charge of 0, to give W(VI) with 1 × L, at a net charge of −2", "Exchange of hydroxide, oxide or water for C₄H₆O₅, to give W(VI) with n × L-malate, at a net charge of −2", "Exchange of hydroxide, oxide or water for C₄H₆O₅, to give W(VI) with 1 × L-malate, at a net charge of q"], "method": {"solvent": "There are two models of the water, both inside a continuum. The fuller one gives each solute 12 explicit outer waters, beyond any that are bound to its centre. The other has no outer waters. The continuum has no hydrogen bonds, and hydrates small or highly charged ions too weakly, so without outer waters a reaction that neutralises charge is often too favourable by many powers of ten.", "structures": "The learned potential OrbMol-v2, with a cheap continuum and corrections from DFT, searched the number of bound waters, the donors, the protons' places, the shape and the conformation. The lowest forms were then relaxed in B3LYP-D4 by PySCF, in C-PCM water with SMD's radii, with def2-SVP on H to F, def2-TZVP on heavier atoms (less the main groups' f functions), and diffuse functions on N, chalcogens and halogens. They were ranked by their free energy in ωB97M-V, the main method, less 8 kJ/mol for each bound water, which is our estimate of its gain from outer waters. The lowest was given outer waters, as were any close second and any likely form with one or two more bound waters, which may last only among outer ones. The lowest of those was then taken, by that method and the potential's vibrations, or by DFT's own where those were in doubt. It's used in every method. The model with no outer waters uses the form from which that cluster was begun, which needn't be its own lowest. Except under its clusters, a species is described below as it is with no outer waters.", "outer_waters": "The learned potential searched about 250 arrangements of the outer waters on that form, and B3LYP-D4 relaxed the whole of the likeliest cluster in which the solute keeps its protons and ligands. Its vibrations are from one-sided differences of DFT's forces, less the potential's estimate of their anharmonic error. A solute X has the chemical potential of X(H₂O)₁₂, less that of (H₂O)₁₂ at a twelfth of the liquid's concentration. One minimum so stands for the liquid's many arrangements. Bound waters may come off as it relaxes, which leaves more than 12 outer ones, and those further ones are subtracted at water's own chemical potential. The solute's conformation isn't searched again among the waters, so it may keep an inner hydrogen bond that they would really open. A free ligand, or an ion with only water's ligands, usually has the mean of two or three independent searches. Any CCSD(T) value with outer waters is ωB97M-V's, plus what CCSD(T) changes in the reaction without them, in which each proton is for this counted as H₃O⁺ less H₂O. There is none if a species has another form among the waters.", "free_energies": "All methods share the terms for nuclear motion: a rigid rotor with B3LYP-D4's unscaled harmonic vibrations, from differences of its forces, with Grimme's free-rotor entropy for modes under about 100 cm⁻¹. Small imaginary wavenumbers, which waters' nearly free turns often give, count as real. The terms include the spin's multiplicity and the symmetry number, which for a complex and its clusters is that of its donors on the nearest ideal polyhedron, halved if it's chiral and its ligand isn't. A linear complex has the whole molecule's, if that is larger. Other forms, conformers and orbital degeneracy aren't counted. Solutes are at 1 mol/L, and water is the pure liquid.", "stand_ins": "So it searched again, with a closed-shell element standing in for the centre, for the forms and outer waters of [WO₄]²⁻, and for the forms and outer waters of [WO₂(C₄H₃O₅)(OH)]²⁻. DFT relaxed both results with the real element, and the second was taken if it was clearly lower or a new form.", "energies": "Final energies are single points by PySCF, in the def2-TZVPD basis with density fitting, in SMD's continuum of water at 25 °C, with SMD18's radii for Br and I and at least 2 Å for each metal. Elements past Kr have def2's scalar-relativistic core potentials, and there is no other relativity, no spin–orbit coupling and no counterpoise correction. The second continuum is C-PCM, with 1.2 times the van der Waals radii (1.32 Å for H, and at least 2.4 Å for metals) and no surface tensions. The values in a vacuum are on the same structures. There most ions with two or more negative charges don't bind their last electrons, which only the basis holds in. CCSD(T) is a composite estimate of its basis limit in a vacuum, with ωB97M-V's solvation energy added: Hartree–Fock in quadruple zeta, MP2's correlation extrapolated from triple and quadruple zeta (both by PySCF), and Psi4's DLPNO-CCSD(T) less its local MP2 in triple zeta, with its normal cut-offs, but for a tight one on pairs and looser ones on triples. The bases are jun-cc-pV(n+d)Z for H, B to F and Al to Cl, cc-pwCVnZ for the d block, and aug-cc-pwCVnZ less its highest diffuse shell for the heavier p block, with core potentials from Cu on. The d block's outer cores and the heavier p block's d shells are correlated, and other cores are frozen. On 14 small reactions of ours, the local approximation was 0.014 eV (0.6% of their mean size) from canonical CCSD(T) on average, and at most 0.04 eV (3%), and bound every complex a little too weakly. The local approximation can err more for a metal's oxo ions than for other species. On seven such reactions it was within 0.04 eV of canonical CCSD(T) for four, and off by 1.0, 2.2 and 2.3 powers of ten for the rest, the last being for HMnO₄'s pKa with no outer waters, which it puts at −2.0 against the canonical −4.3 (about 50% off).", "water": "With outer waters, a water molecule's chemical potential is the step from (H₂O)₁₂ to (H₂O)₁₃, by the means of about 16 searches of each. Without them, it's that of one molecule in the continuum, at 55.34 mol/L.", "properties": "Charges, spins and Wiberg's bond orders are of ωB97M-V's orbitals in SMD, in intrinsic atomic orbitals that are built on the free atoms' Hartree–Fock orbitals. The frontier levels are that calculation's too, where the lowest empty one is often a diffuse state, and the dipole is about the centre of mass.", "tests": "Of 464 species that were searched again with twice the starts, 13 came out over 14 kJ/mol lower with outer waters, which is 2.5 powers of ten in a constant, and 13 as much higher. The largest fall was 25 kJ/mol. Of 925 searches of outer waters on ions that had several, 1 ended over 25 kJ/mol above their middle one, or the lower of two. Such a stray is left out, but wouldn't be noticed in a complex with a ligand, which nearly always has only one. In 189 reactions with no outer waters, ωB97M-V/def2-QZVPPD was 2.9 kJ/mol from the main method on average (4.2% of their free energies' mean size). In 189 reactions with no outer waters, ωB97M-V by Psi4 was 0.9 kJ/mol from the main method on average (1.3% of their free energies' mean size).", "runs": "The runs below include those on rival forms, whose warnings needn't apply to the forms that are used."}, "results": [{"model": "with 12 outer waters", "equation": "[WO₄]²⁻ + C₄H₆O₅ ⇌ [WO₂(C₄H₃O₅)(OH)]²⁻ + H₂O", "known_error": "We found too few measured constants of this sort to check it. As a rough guide, this is the check of our binding constants. Against 553 binding constants that were measured, or follow from measured constants, ωB97M-V's values with 12 outer waters were 2.5 powers of ten off on average (50% of their mean size), with a mean error of +1.8.", "scatter": "Independent searches of one solute's outer waters scatter by about 6 kJ/mol, which here is a standard deviation of about 1.3 in the value.", "log₁₀ K of exchange": {"ωB97M-V": 7.5, "PBE0-D3(BJ)": 5.4, "r²SCAN-D4": 5.5, "CCSD(T)": 6.6}, "agreement": "The 4 methods agree in sign, and span 2.1, or 28% of ωB97M-V's value. They share the structures and the model of the water, whose errors aren't in that spread."}, {"model": "with no outer waters", "equation": "[WO₄]²⁻ + C₄H₆O₅ ⇌ [WO₂(C₄H₃O₅)(OH)]²⁻ + H₂O", "known_error": "We found too few measured constants of this sort to check it. As a rough guide, this is the check of our binding constants. Against 553 binding constants that were measured, or follow from measured constants, ωB97M-V's values with no outer waters were 9.3 powers of ten off on average (185% of their mean size), with a mean error of +9.3.", "log₁₀ K of exchange": {"ωB97M-V": 14.8, "PBE0-D3(BJ)": 13.7, "r²SCAN-D4": 15.1, "LC-ωPBE-D3(BJ)": 15.8, "CCSD(T)": 13.9}, "agreement": "The 5 methods agree in sign, and span 2.1, or 14% of ωB97M-V's value. They share the structures and the model of the water, whose errors aren't in that spread.", "in_another_continuum": {"ωB97M-V in C-PCM": 19.7}}], "free_energy's_parts_kJ_per_mol": {"ωB97M-V energy in a vacuum": -303.6, "ωB97M-V SMD solvation": 202.7, "B3LYP-D4 nuclear motion, with spin and symmetry": 16.1, "total with no outer waters": -84.8, "ωB97M-V change to the model with outer waters": 41.9, "total with 12 outer waters": -42.9}, "species": [{"species": "[WO₄]²⁻", "spin": "singlet", "coordination_number": 4, "shape": "tetrahedral", "bonds_to_the_centre": [{"donor": "O", "B3LYP-D4_lengths_Å": [1.795, 1.795, 1.795, 1.795], "ωB97M-V_bond_orders": [1.31, 1.31, 1.31, 1.31]}], "ωB97M-V_charges_e": {"W": 1.99, "O, on average": -1.0}, "ωB97M-V_levels_eV": {"highest filled": -9.658, "lowest empty": 1.085}, "ωB97M-V_dipole_D": 0.0, "ωB97M-V_SMD_solvation_energy_kJ_per_mol": -933.3, "CCSD_T1_diagnostic": 0.0237, "B3LYP-D4_zero_point_energy_kJ_per_mol": 28.0, "B3LYP-D4_symmetric_stretch_of_the_bonds_to_the_centre_cm⁻¹": 911, "symmetry_number": 12, "searched": {"relaxations by the learned potential": 528, "constitutions ranked by DFT": 23, "forms that DFT began to relax": 11}, "its_clusters_with_outer_waters": [{"hydrogen_bonds_given_to_the_outer_waters": 0, "hydrogen_bonds_taken_from_them": 8, "ωB97M-V_charge_on_them_e": -0.57, "B3LYP-D4_bonds_to_the_centre_Å": {"O": [1.791, 1.792, 1.795, 1.796]}, "ωB97M-V_chemical_potential_less_that_with_no_outer_waters_kJ_per_mol": -34.4}, {"hydrogen_bonds_given_to_the_outer_waters": 0, "hydrogen_bonds_taken_from_them": 8, "ωB97M-V_charge_on_them_e": -0.56, "B3LYP-D4_bonds_to_the_centre_Å": {"O": [1.782, 1.79, 1.794, 1.812]}, "ωB97M-V_chemical_potential_less_that_with_no_outer_waters_kJ_per_mol": -26.1}, {"hydrogen_bonds_given_to_the_outer_waters": 0, "hydrogen_bonds_taken_from_them": 9, "ωB97M-V_charge_on_them_e": -0.61, "B3LYP-D4_bonds_to_the_centre_Å": {"O": [1.78, 1.789, 1.802, 1.805]}, "ωB97M-V_chemical_potential_less_that_with_no_outer_waters_kJ_per_mol": -30.8}]}, {"species": "C₄H₆O₅", "spin": "singlet", "the_ligands'_movable_protons_are_on": {"alcohol O": 1, "carboxyl O (like atom 4)": 1, "carboxyl O (like atom 2)": 1}, "most_positive_proton": {"on": "O", "ωB97M-V_charge_e": 0.433, "B3LYP-D4_bond_length_Å": 0.977}, "ωB97M-V_most_negative_donor's_charge_e": -0.63, "ωB97M-V_levels_eV": {"highest filled": -10.602, "lowest empty": 0.84}, "ωB97M-V_dipole_D": 5.03, "ωB97M-V_SMD_solvation_energy_kJ_per_mol": -75.2, "CCSD_T1_diagnostic": 0.0148, "B3LYP-D4_zero_point_energy_kJ_per_mol": 286.2, "symmetry_number": 1, "searched": {"relaxations by the learned potential": 220, "constitutions ranked by DFT": 2, "forms that DFT began to relax": 5}, "its_clusters_with_outer_waters": [{"hydrogen_bonds_given_to_the_outer_waters": 3, "hydrogen_bonds_taken_from_them": 4, "ωB97M-V_charge_on_them_e": 0.13, "ωB97M-V_chemical_potential_less_that_with_no_outer_waters_kJ_per_mol": -12.7}, {"hydrogen_bonds_given_to_the_outer_waters": 2, "hydrogen_bonds_taken_from_them": 4, "ωB97M-V_charge_on_them_e": 0.09, "ωB97M-V_chemical_potential_less_that_with_no_outer_waters_kJ_per_mol": -6.0}, {"hydrogen_bonds_given_to_the_outer_waters": 3, "hydrogen_bonds_taken_from_them": 6, "ωB97M-V_charge_on_them_e": 0.03, "ωB97M-V_chemical_potential_less_that_with_no_outer_waters_kJ_per_mol": -4.9}]}, {"species": "[WO₂(C₄H₃O₅)(OH)]²⁻", "spin": "singlet", "coordination_number": 6, "shape": "distorted octahedral", "opposite_each_other": ["O and carboxyl O (like atom 2) of C₄H₃O₅", "O and carboxyl O (like atom 4) of C₄H₃O₅", "OH and alcohol O of C₄H₃O₅"], "bonds_to_the_centre": [{"donor": "alcohol O of C₄H₃O₅", "B3LYP-D4_lengths_Å": [1.957], "ωB97M-V_bond_orders": [0.71]}, {"donor": "carboxyl O (like atom 4) of C₄H₃O₅", "B3LYP-D4_lengths_Å": [2.25], "ωB97M-V_bond_orders": [0.28]}, {"donor": "carboxyl O (like atom 2) of C₄H₃O₅", "B3LYP-D4_lengths_Å": [2.252], "ωB97M-V_bond_orders": [0.28]}, {"donor": "O", "B3LYP-D4_lengths_Å": [1.75, 1.754], "ωB97M-V_bond_orders": [1.59, 1.56]}, {"donor": "OH", "B3LYP-D4_lengths_Å": [1.944], "ωB97M-V_bond_orders": [0.76]}], "ωB97M-V_charges_e": {"W": 2.04, "C₄H₃O₅": -2.02, "O, on average": -0.78, "OH": -0.45}, "most_positive_proton": {"on": "O", "ωB97M-V_charge_e": 0.402, "B3LYP-D4_bond_length_Å": 0.97}, "ωB97M-V_levels_eV": {"highest filled": -9.624, "lowest empty": 0.963}, "ωB97M-V_dipole_D": 3.88, "ωB97M-V_SMD_solvation_energy_kJ_per_mol": -775.0, "CCSD_T1_diagnostic": 0.0207, "B3LYP-D4_zero_point_energy_kJ_per_mol": 250.4, "symmetry_number": 1, "searched": {"relaxations by the learned potential": 528, "constitutions ranked by DFT": 64, "forms that DFT began to relax": 18}, "other_forms": [{"form": "[WO₂(C₄H₃O₅)(OH)(H₂O)]²⁻", "spin": "singlet", "shape": "octahedral", "donors": {"alcohol O of C₄H₃O₅": 1, "carboxyl O (like atom 2) of C₄H₃O₅": 1, "OH": 1, "O": 2, "H₂O": 1}, "free_energy_above_it_with_no_outer_waters_kJ_per_mol": {"ωB97M-V": 20.3, "PBE0-D3(BJ)": 18.7, "r²SCAN-D4": 16.2, "LC-ωPBE-D3(BJ)": 23.4}}], "B3LYP-D4_harmonic_wavenumbers_cm⁻¹": "60 78 135 160 166 176 216 227 254 258 266 307 313 353 378 379 514 550 552 591 613 700 717 752 847 853 878 918 931 976 1033 1105 1201 1277 1314 1333 1378 1401 1414 1608 1652 3058 3076 3117 3780", "B3LYP-D4_atoms_Å": "W 0.000 0.000 0.000; O 1.947 0.053 -0.198; C 2.535 -0.443 -1.381; C 2.741 -1.958 -1.277; C 1.476 -2.757 -0.975; O 0.417 -2.126 -0.606; O 1.512 -3.996 -1.083; C 1.613 -0.099 -2.562; O 0.412 0.184 -2.206; O 2.024 -0.135 -3.730; H 3.510 0.045 -1.538; H 3.192 -2.351 -2.200; H 3.456 -2.163 -0.462; O -0.397 1.703 0.062; O -0.004 -0.482 1.686; O -1.741 -0.606 -0.617; H -1.761 -1.537 -0.889", "forms_compared_with_outer_waters": {"about": "Each is from its own search, and as DFT left it. Their free energies are by ωB97M-V and the learned potential's vibrations, and are unsure by about 10 kJ/mol. ", "forms": [{"form": "[WO₂(C₄H₃O₅)(OH)]²⁻", "spin": "singlet", "shape": "octahedral", "donors": {"alcohol O of C₄H₃O₅": 1, "carboxyl O (like atom 4) of C₄H₃O₅": 1, "carboxyl O (like atom 2) of C₄H₃O₅": 1, "O": 2, "OH": 1}, "free_energy_kJ_per_mol": 0}, {"form": "[WO₂(C₄H₃O₅)(OH)(H₂O)]²⁻", "spin": "singlet", "shape": "octahedral", "donors": {"alcohol O of C₄H₃O₅": 1, "carboxyl O (like atom 2) of C₄H₃O₅": 1, "OH": 1, "O": 2, "H₂O": 1}, "free_energy_kJ_per_mol": 6}]}, "its_clusters_with_outer_waters": [{"hydrogen_bonds_given_to_the_outer_waters": 1, "hydrogen_bonds_taken_from_them": 10, "ωB97M-V_charge_on_them_e": -0.55, "B3LYP-D4_bonds_to_the_centre_Å": {"alcohol O of C₄H₃O₅": [1.975], "carboxyl O (like atom 2) of C₄H₃O₅": [2.223], "carboxyl O (like atom 4) of C₄H₃O₅": [2.276], "O": [1.743, 1.759], "OH": [1.923]}, "ωB97M-V_chemical_potential_less_that_with_no_outer_waters_kJ_per_mol": -5.4}], "the_first_cluster's_B3LYP-D4_atoms_Å": "W 0.000 0.000 0.000; O 1.812 0.565 -0.546; C 2.228 0.377 -1.880; C 2.824 -1.023 -2.053; C 1.920 -2.150 -1.585; O 0.804 -1.869 -1.020; O 2.289 -3.332 -1.763; C 1.011 0.590 -2.788; O -0.111 0.510 -2.161; O 1.130 0.801 -4.001; H 2.990 1.128 -2.139; H 3.091 -1.207 -3.104; H 3.759 -1.090 -1.474; O -0.682 1.544 0.435; O 0.503 -0.675 1.545; O -1.667 -0.895 -0.340; H -1.698 -1.861 -0.546; O -4.002 2.455 0.861; H -3.923 1.847 0.085; H -4.937 2.705 0.880; O 1.868 1.408 3.044; H 2.112 1.993 2.293; H 1.401 0.665 2.616; O 1.769 -3.117 2.159; H 1.538 -3.764 1.458; H 1.322 -2.284 1.899; O 0.092 4.186 0.171; H -0.290 3.293 0.315; H -0.072 4.358 -0.786; O 4.681 -3.894 -3.009; H 3.825 -3.696 -2.560; H 4.779 -4.855 -2.939; O 1.179 -5.016 0.129; H 1.572 -4.476 -0.598; H 0.221 -4.905 -0.004; O -1.096 1.512 -5.502; H -0.310 1.193 -4.996; H -1.494 0.712 -5.877; O -0.520 4.546 -2.522; H 0.255 4.448 -3.095; H -1.080 3.753 -2.719; O -2.018 2.271 -2.978; H -1.343 1.648 -2.619; H -1.946 2.098 -3.944; O -1.288 -3.571 -0.849; H -0.420 -3.135 -1.024; H -1.593 -3.890 -1.712; O -3.709 0.752 -1.294; H -3.250 1.303 -1.964; H -3.016 0.126 -0.984; O 2.536 2.916 0.721; H 2.354 2.092 0.217; H 1.754 3.479 0.519"}], "run_times": ["a search by a learned potential (OrbMol-v2, with a cheap continuum), with single points by B3LYP-D4 in C-PCM water in PySCF, 2 runs (3 to 14 atoms): 18 to 66 s each on 8 vCPUs (AMD EPYC).", "relaxation of the likeliest forms by B3LYP-D4 in C-PCM water, in PySCF, 5 runs (3 to 8 atoms): 17 to 74 s each on 4 vCPUs (AMD EPYC).", "a search by a learned potential (OrbMol-v2, with a cheap continuum), with single points and forces by B3LYP-D4 in C-PCM water in PySCF (14 atoms): 142 s on 8 vCPUs (AMD EPYC).", "a search by a learned potential (OrbMol-v2, with a cheap continuum and a closed-shell stand-in for the centre), with single points by B3LYP-D4 in C-PCM water in PySCF (14 atoms): 41 s on 8 vCPUs (AMD EPYC).", "a search by a learned potential (OrbMol-v2, with a cheap continuum and a closed-shell stand-in for the centre), with single points and forces by B3LYP-D4 in C-PCM water in PySCF (14 atoms): 165 s on 8 vCPUs (AMD EPYC).", "vibrations by B3LYP-D4 in C-PCM water, in PySCF, 2 runs (3 to 5 atoms): 5 to 69 s each on 4 vCPUs (AMD EPYC).", "def2-TZVPD single points in PySCF, in four functionals in SMD water, and in ωB97M-V also in C-PCM and a vacuum, 10 runs (3 to 20 atoms): 11 to 1,177 s each on 4 vCPUs (AMD EPYC, Intel Xeon).", "a search for forms with more bound waters by a learned potential (OrbMol-v2, with a cheap continuum), with single points by B3LYP-D4 in C-PCM water in PySCF, 2 runs (11 to 23 atoms): 37 to 76 s each on 8 vCPUs (AMD EPYC, Intel Xeon).", "a search of outer waters by a learned potential (OrbMol-v2, with a cheap continuum), 8 runs (41 to 56 atoms): 556 to 1,372 s each on 32 vCPUs (AMD EPYC, Intel Xeon).", "relaxation with outer waters by B3LYP-D4 in C-PCM water, in PySCF, 13 runs (41 to 56 atoms): 525 to 2,780 s each on 16 vCPUs (AMD EPYC, Intel Xeon).", "a search of outer waters by a learned potential (OrbMol-v2, with a cheap continuum), with a closed-shell stand-in for the centre, 5 runs (41 to 56 atoms): 392 to 1,785 s each on 32 vCPUs (AMD EPYC, Intel Xeon).", "vibrations with outer waters by B3LYP-D4 in C-PCM water, in PySCF, 12 runs (41 to 53 atoms): 1,261 to 2,191 s each on 32 vCPUs (AMD EPYC, Intel Xeon).", "def2-TZVPD single points in PySCF, in three functionals in SMD water, 6 runs (41 to 51 atoms): 569 to 992 s each on 16 vCPUs (AMD EPYC, Intel Xeon).", "a search by a learned potential (OrbMol-v2, with a cheap continuum), with single points by B3LYP-D4 in C-PCM water in PySCF (15 atoms): 135 s on 16 vCPUs (AMD EPYC).", "relaxation of the likeliest forms by B3LYP-D4 in C-PCM water, in PySCF, 3 runs (15 to 20 atoms): 253 to 1,008 s each on 8 vCPUs (AMD EPYC).", "vibrations by B3LYP-D4 in C-PCM water, in PySCF, 3 runs (15 to 20 atoms): 137 to 695 s each on 16 vCPUs (AMD EPYC).", "a search by a learned potential (OrbMol-v2, with a cheap continuum), with single points and forces by B3LYP-D4 in C-PCM water in PySCF (26 atoms): 635 s on 16 vCPUs (AMD EPYC).", "a search by a learned potential (OrbMol-v2, with a cheap continuum and a closed-shell stand-in for the centre), with single points and forces by B3LYP-D4 in C-PCM water in PySCF (26 atoms): 770 s on 16 vCPUs (AMD EPYC).", "def2-TZVPD single points in PySCF, in three functionals in SMD water, 2 runs (53 to 56 atoms): 944 to 1,021 s each on 32 vCPUs (AMD EPYC)."]}